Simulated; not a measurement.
{"material": "amorphous SiO₂/largely crystalline HfO₂ with an oxide layer of 50% Nd and 50% P", "family": "dipole layers between amorphous silica and largely crystalline hafnia", "design": {"dopant": "Nd", "codopant": "P", "share": 50}, "added_cations_1e14_per_cm2": {"Nd": 3.63, "P": 3.63}, "method": "Learned potentials made this structure. NEP89 quenched the two films, and PET-MAD relaxed them, and then, with every mass set to 25 u, melted the middle of the stack at 5000 K, held it at 3200 K for 4.5 ps, cooled it to 1400 K in 9 ps and then to 100 K, and relaxed it. r²SCAN in our DFT code at 500 eV (PAW, Γ point, dipole correction) then relaxed it for up to 12 steps, towards 0.12 eV/Å. Atoms tagged 0 stayed where the potentials put them, and those tagged 2 moved as one body. The undoped stacks' and crystalline oxides' values were calculated beforehand in our DFT code, with the same PAW files. A threshold shift is the vacuum step of a blank, which is the same stack with a layer of HfO₂, less this stack's. The learned potential is poor for open 4f shells, so it melted La in place of Nd, and only the DFT relaxation tells the two apart. There Nd is trivalent, with its 4f electrons held in the core, so their levels are left out of the gap. In trials with P alone, no chain of bonds joined the silica to the hafnia in 3 of 16 cells. The shift of such a cell is that of two separate faces with the oxide between them, and not of a bonded gate stack.", "check_against_measurements": "This method missed its check: for six elements, differences between mean shifts were 0.32 V off, where 0.25 was allowed and predicting no change gives 0.44. That supports a large change's direction, and not its size. The other quantities are unchecked. No measured shift was compared for Nd. No measured shift was compared for P.", "limits": "There is no silicon channel, gate metal or fixed charge, and the layer was put at the interface by hand. The potentials have no explicit long-range electrostatics. PET-MAD's energies favour large dipoles more than r²SCAN's do, so it probably exaggerates differences between layers. The slab's free faces can set its gap. The melt's height is fixed by an assumed volume for each oxide, which the added thickness mostly repeats.", "note": "This is one small glass. Its step scatters from glass to glass by 0.6 to 1.2 V, depending on the layer, so only the mean of many is a prediction. A state's shares are as our DFT code divides it among the atoms, and another division would give other shares.", "caution": "Some of these results are doubtful; see the notes after them.", "zero_of_the_shifts": "The blank only adds HfO₂ to HfO₂, which should shift nothing, yet its vacuum step lies 0.26 ± 0.05 V from that of the stack with no layer, for an unknown cause. So the zero of these shifts is unsure by about that much, and those from the blank were mostly more negative than the measured ones.", "threshold_shift_of_all_cells_V": {"mean": -0.519, "standard_error": 0.081, "cells": 128, "mean_from_the_stack_with_no_layer": -0.254}, "r2SCAN": {"vacuum_step_hafnia_less_silica_eV": -0.51, "slab_gap_eV": 4.213, "highest_filled_state_shares": {"O": 0.95, "Si": 0.0, "Hf": 0.05, "Nd": 0.0, "P": 0.0}, "lowest_empty_state_shares": {"O": 0.48, "Si": 0.06, "Hf": 0.01, "Nd": 0.44, "P": 0.0}, "threshold_shift_V": -0.918, "largest_force_left_eV_per_angstrom": 0.106, "dopants": {"Nd": {"effective_coordination_number": 5.68, "oxygen_bond_angstrom": 2.393, "share_of_its_oxygens_on_Si": 0.29, "share_of_its_oxygens_on_Hf": 0.38}, "P": {"effective_coordination_number": 3.92, "oxygen_bond_angstrom": 1.538, "share_of_its_oxygens_on_Si": 0.06, "share_of_its_oxygens_on_Hf": 0.5}}, "Si_O_Si_bridges": 45, "oxygens_on_one_Si": 6, "O_O_bonds": 0}, "structure_from_the_learned_potentials": {"cell_angstrom": [10.5, 10.5, 30.0], "elements": "O Si Si Si O O O Si O O O Si Si O Si O Si Si Si O Si O O Si O O O Si Si O O O O O Si O O Si O O Si O O O O Si O O Si O O O O Si O Si O O O Si Si O O Si O O O O O O O O O O O O O O O Hf O O O Hf O O O Hf O O Hf O Hf O O O O Hf O O O Hf O O Hf O O Hf Hf Hf O O O Hf O Hf O O O O O Hf Hf Hf Hf O O O Hf Hf O O Hf O O O Hf Hf Hf O Hf O O O O Nd O O O O O O O O O O O P O O P O Nd O P Nd Nd P", "tags": "001111000001101110010001101001100011101001111100110101001111100011011110122121111112121212212111211222211221211221212212121221111222122211212221111111111111111111111111", "positions_angstrom": [[3.377, 3.662, 5.959], [4.443, 4.417, 6.943], [7.248, 6.691, 9.1], [6.604, 1.99, 10.782], [7.453, 6.948, 12.928], [2.526, 5.076, 13.305], [4.053, 10.207, 8.407], [3.452, 9.07, 7.405], [10.32, 10.194, 5.772], [0.429, 7.787, 7.056], [9.6, 4.135, 7.27], [2.64, 9.86, 12.29], [4.311, 0.438, 9.818], [0.727, 4.237, 5.315], [5.907, 3.201, 13.408], [5.904, 0.691, 10.074], [1.139, 5.809, 13.654], [1.226, 7.245, 8.404], [0.24, 4.218, 8.389], [4.265, 3.103, 13.371], [5.361, 7.169, 6.887], [0.87, 9.965, 8.227], [9.397, 2.346, 5.282], [0.645, 7.758, 11.448], [0.789, 1.373, 10.012], [4.699, 8.564, 6.5], [10.016, 2.388, 12.056], [9.644, 3.925, 5.683], [10.428, 0.563, 8.902], [0.156, 4.868, 14.508], [9.218, 10.281, 9.65], [4.219, 6.012, 6.82], [7.773, 5.666, 7.915], [6.551, 6.678, 5.895], [0.915, 1.719, 11.601], [5.831, 3.279, 10.205], [10.168, 3.861, 9.842], [0.819, 9.331, 6.727], [2.95, 2.291, 18.797], [2.749, 7.837, 8.242], [1.814, 3.294, 6.162], [8.347, 7.824, 9.51], [1.361, 0.343, 12.313], [3.555, 9.903, 13.591], [6.178, 4.664, 12.738], [3.129, 3.834, 12.485], [6.019, 4.172, 6.55], [0.948, 5.666, 8.5], [8.632, 9.06, 10.556], [7.384, 9.437, 11.468], [9.992, 1.498, 7.649], [0.441, 6.378, 12.289], [1.41, 1.772, 5.751], [4.263, 3.394, 9.909], [2.364, 9.515, 6.276], [7.235, 5.285, 6.405], [2.007, 8.388, 12.037], [3.611, 1.895, 9.923], [0.727, 7.718, 9.86], [9.19, 3.338, 11.026], [7.293, 5.609, 12.033], [4.112, 3.984, 8.467], [5.928, 7.349, 8.415], [10.37, 1.303, 6.068], [6.802, 6.015, 10.509], [1.996, 2.78, 12.097], [1.483, 3.366, 7.76], [9.795, 8.644, 11.708], [3.746, 10.03, 11.058], [8.579, 4.609, 11.801], [3.631, 4.361, 11.032], [8.346, 4.826, 5.289], [10.422, 1.652, 19.176], [3.413, 5.296, 22.901], [10.412, 0.045, 22.898], [8.572, 1.454, 21.04], [6.911, 7.823, 22.711], [5.155, 1.426, 20.841], [3.782, 6.849, 18.943], [3.373, 7.835, 20.579], [8.768, 3.978, 20.464], [10.444, 9.573, 19.055], [8.971, 0.56, 17.218], [10.412, 3.822, 24.286], [1.89, 9.199, 20.423], [8.661, 2.528, 24.658], [10.166, 6.725, 19.049], [1.662, 1.158, 23.18], [2.139, 8.347, 16.635], [5.161, 7.78, 24.666], [3.413, 3.82, 24.283], [6.97, 1.537, 18.948], [5.164, 1.158, 23.181], [6.845, 4.157, 18.801], [1.672, 6.779, 21.132], [1.775, 1.402, 21.008], [3.411, 2.569, 22.697], [8.764, 0.147, 19.41], [2.162, 3.288, 16.673], [1.666, 4.968, 24.717], [3.412, 0.042, 22.895], [8.662, 6.414, 23.198], [1.661, 2.528, 24.651], [3.497, 10.262, 18.462], [0.37, 4.196, 16.366], [8.662, 10.225, 24.714], [10.413, 5.298, 22.905], [6.99, 8.068, 20.601], [10.411, 9.078, 24.293], [1.587, 0.286, 19.184], [5.234, 6.613, 21.081], [5.162, 2.527, 24.653], [10.405, 2.573, 22.699], [8.599, 5.566, 19.17], [5.163, 4.967, 24.716], [0.033, 7.99, 20.497], [10.403, 7.825, 22.712], [8.659, 7.782, 24.673], [5.148, 8.539, 15.295], [6.911, 2.571, 22.698], [8.554, 6.625, 21.059], [8.662, 1.161, 23.183], [6.861, 2.852, 20.481], [5.164, 6.41, 23.194], [6.914, 3.82, 24.286], [7.064, 9.514, 19.106], [5.071, 9.138, 20.571], [1.108, 0.562, 17.026], [5.351, 0.089, 19.224], [3.412, 9.076, 24.29], [6.914, 5.296, 22.903], [1.663, 10.223, 24.711], [10.445, 2.895, 20.682], [5.161, 10.223, 24.712], [1.659, 7.782, 24.665], [8.664, 4.969, 24.718], [5.215, 5.549, 19.259], [3.229, 2.994, 20.708], [6.912, 9.076, 24.292], [1.578, 4.013, 20.587], [1.662, 6.411, 23.195], [6.913, 0.043, 22.898], [3.41, 7.821, 22.709], [9.249, 4.451, 17.474], [7.013, 9.908, 14.512], [7.428, 2.667, 16.861], [10.087, 2.296, 15.94], [1.481, 7.14, 14.563], [5.006, 3.987, 20.601], [10.217, 7.626, 16.209], [8.125, 2.303, 10.363], [4.149, 4.292, 17.903], [5.885, 10.329, 16.818], [6.903, 6.725, 19.02], [1.439, 5.902, 16.764], [10.178, 10.418, 15.08], [4.352, 2.04, 16.752], [6.412, 9.252, 15.84], [6.42, 1.979, 12.399], [6.567, 3.053, 14.843], [1.196, 7.284, 16.159], [8.764, 9.16, 20.858], [3.411, 10.213, 16.04], [7.515, 8.328, 16.302], [3.444, 3.015, 17.475], [5.736, 8.84, 12.83], [9.039, 8.461, 14.446], [10.233, 0.787, 16.328]]}, "structure_after_r2SCAN": {"cell_angstrom": [10.5, 10.5, 30.0], "elements": "O Si Si Si O O O Si O O O Si Si O Si O Si Si Si O Si O O Si O O O Si Si O O O O O Si O O Si O O Si O O O O Si O O Si O O O O Si O Si O O O Si Si O O Si O O O O O O O O O O O O O O O Hf O O O Hf O O O Hf O O Hf O Hf O O O O Hf O O O Hf O O Hf O O Hf Hf Hf O O O Hf O Hf O O O O O Hf Hf Hf Hf O O O Hf Hf O O Hf O O O Hf Hf Hf O Hf O O O O Nd O O O O O O O O O O O P O O P O Nd O P Nd Nd P", "tags": "001111000001101110010001101001100011101001111100110101001111100011011110122121111112121212212111211222211221211221212212121221111222122211212221111111111111111111111111", "positions_angstrom": [[3.377, 3.662, 5.959], [4.443, 4.417, 6.943], [7.236, 6.666, 9.101], [6.653, 1.922, 10.714], [7.44, 6.826, 12.837], [2.594, 5.083, 13.258], [4.053, 10.207, 8.407], [3.452, 9.07, 7.405], [10.32, 10.194, 5.772], [0.429, 7.787, 7.056], [9.6, 4.135, 7.27], [2.672, 9.763, 12.208], [4.35, 0.411, 9.81], [0.727, 4.237, 5.315], [5.914, 3.065, 13.386], [5.943, 0.638, 10.001], [1.064, 5.588, 13.428], [1.226, 7.245, 8.404], [0.24, 4.218, 8.389], [4.269, 3.004, 13.336], [5.361, 7.169, 6.887], [0.87, 9.965, 8.227], [9.397, 2.346, 5.282], [0.625, 7.67, 11.391], [0.818, 1.378, 9.979], [4.699, 8.564, 6.5], [10.034, 2.307, 12.029], [9.644, 3.925, 5.683], [10.428, 0.563, 8.902], [0.144, 4.459, 14.105], [9.266, 10.232, 9.684], [4.219, 6.012, 6.82], [7.773, 5.666, 7.915], [6.551, 6.678, 5.895], [0.961, 1.702, 11.57], [5.909, 3.223, 10.11], [10.184, 3.831, 9.833], [0.819, 9.331, 6.727], [2.954, 1.665, 18.42], [2.749, 7.837, 8.242], [1.814, 3.294, 6.162], [8.345, 7.773, 9.518], [1.477, 0.335, 12.247], [3.632, 9.721, 13.469], [6.179, 4.544, 12.732], [3.182, 3.804, 12.462], [6.019, 4.172, 6.55], [0.948, 5.666, 8.5], [8.639, 9.01, 10.569], [7.362, 9.392, 11.421], [9.992, 1.498, 7.649], [0.495, 6.176, 12.013], [1.41, 1.772, 5.751], [4.331, 3.367, 9.894], [2.364, 9.515, 6.276], [7.235, 5.285, 6.405], [1.973, 8.316, 11.994], [3.665, 1.871, 9.956], [0.682, 7.773, 9.808], [9.212, 3.252, 10.995], [7.257, 5.476, 11.976], [4.112, 3.984, 8.467], [5.928, 7.349, 8.415], [10.37, 1.303, 6.068], [6.745, 5.943, 10.473], [1.983, 2.829, 12.044], [1.483, 3.366, 7.76], [9.76, 8.501, 11.73], [3.781, 9.926, 10.981], [8.552, 4.512, 11.741], [3.734, 4.336, 11.029], [8.346, 4.826, 5.289], [10.422, 1.003, 18.82], [3.439, 4.587, 22.536], [10.438, -0.664, 22.533], [8.583, 0.762, 20.682], [6.938, 7.114, 22.346], [5.196, 0.75, 20.493], [3.809, 6.151, 18.556], [3.397, 7.13, 20.208], [8.828, 3.29, 20.097], [10.467, 8.919, 18.707], [9.005, -0.035, 16.829], [10.439, 3.113, 23.922], [1.921, 8.51, 20.062], [8.687, 1.819, 24.293], [10.218, 6.054, 18.733], [1.688, 0.45, 22.816], [1.999, 7.857, 16.504], [5.188, 7.072, 24.302], [3.439, 3.112, 23.919], [6.999, 0.89, 18.564], [5.19, 0.449, 22.816], [6.928, 3.506, 18.468], [1.708, 6.088, 20.769], [1.79, 0.717, 20.642], [3.437, 1.86, 22.332], [8.787, -0.531, 19.061], [2.086, 2.871, 16.426], [1.692, 4.259, 24.353], [3.438, -0.666, 22.53], [8.688, 5.705, 22.833], [1.688, 1.819, 24.287], [3.498, 9.648, 18.194], [0.355, 3.705, 15.951], [8.689, 9.516, 24.35], [10.439, 4.589, 22.54], [7.008, 7.394, 20.248], [10.438, 8.369, 23.928], [1.591, -0.374, 18.844], [5.25, 5.908, 20.705], [5.188, 1.818, 24.288], [10.431, 1.864, 22.335], [8.626, 4.93, 18.865], [5.189, 4.258, 24.352], [0.086, 7.334, 20.155], [10.43, 7.116, 22.347], [8.686, 7.073, 24.308], [5.053, 7.966, 14.93], [6.937, 1.862, 22.333], [8.55, 5.925, 20.711], [8.688, 0.452, 22.818], [6.905, 2.17, 20.126], [5.191, 5.701, 22.83], [6.94, 3.111, 23.921], [7.1, 8.85, 18.776], [5.095, 8.44, 20.215], [1.131, 0.035, 16.658], [5.378, -0.592, 18.894], [3.439, 8.367, 23.925], [6.94, 4.587, 22.538], [1.69, 9.514, 24.347], [10.504, 2.225, 20.335], [5.187, 9.514, 24.348], [1.686, 7.073, 24.3], [8.69, 4.26, 24.354], [5.254, 4.872, 18.868], [3.282, 2.302, 20.351], [6.939, 8.367, 23.928], [1.64, 3.331, 20.253], [1.689, 5.702, 22.83], [6.939, -0.666, 22.533], [3.436, 7.112, 22.345], [9.26, 3.893, 17.09], [6.947, 9.432, 14.412], [7.66, 2.163, 16.633], [10.069, 1.776, 15.606], [1.032, 6.944, 14.37], [5.037, 3.301, 20.206], [10.008, 7.283, 16.221], [8.179, 2.21, 10.3], [4.288, 3.546, 17.476], [5.703, 9.588, 16.652], [6.93, 6.074, 18.658], [1.266, 5.461, 16.389], [10.23, 9.937, 14.682], [4.059, 1.356, 16.207], [6.286, 8.61, 15.61], [6.433, 1.907, 12.317], [6.585, 2.828, 14.795], [0.955, 6.907, 16.021], [8.795, 8.472, 20.507], [3.369, 9.589, 15.826], [7.353, 7.65, 16.039], [3.39, 2.386, 17.083], [5.695, 8.603, 12.648], [8.959, 8.044, 14.348], [10.267, 0.258, 15.959]]}, "notes_on_the_results": {"known_limit": "Where our DFT code holds a lanthanide's 4f shell in the core, it uses pslibrary's PAW files with an added f projector. That projector was set by agreement with VASP, so a repeat in VASP isn't wholly independent. "}, "run_times": ["melt and quench of 2 cells with the learned potential PET-MAD, 64 runs (168 atoms): 2,090 to 5,038 s each on 4 vCPUs (AMD EPYC, Intel Xeon).", "r²SCAN relaxation in our DFT code, 128 runs (168 atoms): 156 to 801 s each on 16 vCPUs (AMD EPYC, Intel Xeon).", "HSE06 single point in our DFT code, 4 runs (168 atoms): 459 to 855 s each on 16 vCPUs (AMD EPYC, Intel Xeon)."]}